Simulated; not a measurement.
{"formula": "BaBiSe3", "space_group": "C2/m", "property": "band gap", "method": {"name": "HSE06, without phonons or spin–orbit coupling, but for the values that name the coupling", "program": "dft", "known_error": "In our tests on 56 compounds of Tl, Pb or Bi, HSE06 without spin–orbit coupling missed the measured gap by 0.5 eV on average, and was usually too wide."}, "notes": ["HSE06's band edges were sought on its k-mesh, at points where the ground state's bands lie at or near their edges, and where its own levels pointed to a narrower gap. So a place that symmetry doesn't fix is usually taken from those bands, and is only rough.", "The change that spin–orbit coupling makes to the gap is from HSE06 made self-consistent with it.", "In our tests on 16 gaps under 4 eV, HSE06 with the coupling was 0.2 eV narrower than measured on average, and it can be 1 eV narrower in an ionic crystal.", "Coordinates of k are in the reciprocal axes of the conventional cell."], "structure": {"cell": {"a": 15.384, "b": 5.85, "c": 8.028, "beta": 111.49}, "sites": [["Ba", "4i", 0.1132, 0, 0.3294], ["Bi", "4i", 0.3412, 0, 0.1103], ["Se", "4i", 0.1382, 0, 0.9246], ["Se", "4i", 0.3378, 0, 0.4386], ["Se", "4i", 0.4592, 0, 0.8389]], "relaxed_in": "r²SCAN+rVV10", "starting_structure": "a calculated one from the Alexandria database"}, "values": {"band_gap_eV": 1.38, "gap_type": "indirect", "valence_top_at": "near k = (0.18, 0.57, −0.25)", "conduction_bottom_at": "near k = (0.97, 0.47, −0.47)", "least_direct_gap_eV": 1.46, "least_direct_gap_at": "near k = (0.04, 0.54, −0.31)", "band_gap_with_spin_orbit_eV": 1.03, "least_direct_gap_with_spin_orbit_eV": 1.1}, "measured": ["Measured on BaBiSe3 (orthorhombic BaBiSe3 type, P212121): band gap 0.9 eV (powder, 300 K, diffuse reflectance)."], "ground_state": {"method": "r²SCAN+rVV10", "program": "dft", "energy_above_hull_meV_per_atom": 112, "band_gap_eV": 1.18, "band_gap_with_spin_orbit_eV": 0.86, "magnetic_order": "none"}, "notes_on_the_results": {"notes": ["At their nearest, the two edges' k-points lie 0.24 Å⁻¹ apart.", "The remaining notes are on the crystal's structure and ground state.", "The crystal lies 112 meV per atom above another structure of this formula, one from Alexandria in space group P2_12_12_1."]}, "run_times": {"this_property": ["HSE06 single point with band energies, 2 runs (10 atoms, bands at 4 k-points): 18 s (15 k-points) and 46 s (48 k-points) on 16 vCPUs (Intel Xeon).", "HSE06+SOC single point with band energies (10 atoms, 15 k-points, bands at 4 k-points): 85 s on 32 vCPUs (Intel Xeon).", "Together these used 62 vCPU-minutes."]}}